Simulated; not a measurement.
{"formula": "Y2NiPt3Si4", "space_group": "P-4m2", "property": "Bader charges", "method": {"name": "r²SCAN, with Bader's analysis of the density", "program": "our DFT code", "known_error": "In our tests on over 100 crystals, our DFT code's and VASP's mean charges of an element differed by 0.01 e in the median, and by about 0.3 e at most, in perchlorates, where our DFT code's match a calculation with all the electrons."}, "notes": ["Sites are numbered by element in the order of the structure's list, and are given only where an element's atoms differ by 0.05 e or more.", "A Bader charge is not an oxidation state: in a salt it's usually smaller, and in an alloy it also counts how the atoms share the space.", "Our own script averages the atoms' charges, and gives any maximum of the density on a bond between two like atoms of a non-metal or metalloid to those atoms.", "Electrons between the atoms, as in an electride, count as an atom's unless the density has a maximum there.", "The values leave out spin–orbit coupling."], "structure": {"cell": {"a": 4.1, "c": 9.906}, "sites": [["Y", "2g", 0, 0.5, 0.2456], ["Ni", "1a", 0, 0, 0], ["Pt", "1b", 0.5, 0.5, 0], ["Pt", "2g", 0, 0.5, 0.6289], ["Si", "1c", 0.5, 0.5, 0.5], ["Si", "1d", 0, 0, 0.5], ["Si", "2g", 0, 0.5, 0.8724]], "relaxed_in": "r²SCAN", "starting_structure": "a calculated one from the Alexandria database"}, "values": {"mean_charges_e": {"Y": 1.8, "Ni": -0.34, "Pt": -2.2, "Si": 0.84}, "charges_of_unlike_sites_e": {"Pt1": -1.81, "Pt2": -2.4, "Si1": 1.13, "Si2": 1.15, "Si3": 0.53}, "mean_basin_volumes_Å3": {"Y": 14.7, "Ni": 14.1, "Pt": 24.9, "Si": 12.1}}, "ground_state": {"method": "r²SCAN", "program": "our DFT code", "energy_above_hull_meV_per_atom": 2, "magnetic_order": "none"}, "run_times": {"this_property": ["Our DFT code, r²SCAN single point with Bader charges (10 atoms, 576 k-points): 50 s on 4 vCPUs (AMD EPYC)."]}}